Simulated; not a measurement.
{"formula": "TaPd12In3", "space_group": "P4/mmm", "property": "plasma frequency and Fermi velocity", "method": {"name": "r²SCAN", "program": "The DFT code and BoltzTraP2 26.3.1", "known_error": "In our tests on 28 metals, its plasma frequencies missed the measured ones by 13% in the median and were mostly too high, most of all in the magnets Fe and FeSn, at 1.7 and 2.6 times the measured."}, "notes": ["BoltzTraP2 interpolated the bands from 225 irreducible k-points. The sums over the Fermi surface are at 300 K, without spin–orbit coupling. The plasma frequency is Drude's, unscreened. All electrons are taken to have one mean free path λ, which isn't calculated. Correlations that make electrons heavier are left out."], "values": {"plasma_frequency_eV": 3.3, "rms_fermi_velocity_1e5_m_per_s": 4.5, "resistivity_times_mean_free_path_1e-16_ohm_m2": 22.8, "lowest_plasma_frequency_eV": 1.9, "highest_plasma_frequency_eV": 3.81, "resistivity_times_mean_free_path_along_best_axis_1e-16_ohm_m2": 17.8, "resistivity_times_mean_free_path_along_worst_axis_1e-16_ohm_m2": 52.9}, "structure": {"cell": {"a": 3.967, "c": 16.057}, "sites": [["Ta", "1a", 0, 0, 0], ["Pd", "1c", 0.5, 0.5, 0], ["Pd", "1d", 0.5, 0.5, 0.5], ["Pd", "2h", 0.5, 0.5, 0.2446], ["Pd", "4i", 0, 0.5, 0.1173], ["Pd", "4i", 0, 0.5, 0.3734], ["In", "1b", 0, 0, 0.5], ["In", "2g", 0, 0, 0.2506]], "relaxed_in": "r²SCAN", "starting_structure": "a calculated one from the Alexandria database"}, "ground_state": {"method": "r²SCAN", "program": "dft", "energy_above_hull_meV_per_atom": 7, "magnetic_order": "none"}, "notes_on_the_results": {"notes": ["The plasma frequency is 3.81 eV in the ab plane and 1.90 along c, with a root mean square of 3.30. On their own k-mesh, these sums have 0.32 states per eV and atom at the Fermi level.", "The resistivity times λ is 17.8 × 10⁻¹⁶ Ω m² in the ab plane and 52.9 along c, with a harmonic mean of 22.8."]}, "run_times": {"this_property": ["r²SCAN single point with band energies, 5 runs (16 atoms, 196 k-points): from 13 s (bands at 98 k-points) to 42 s (bands at 320 k-points) on 16 vCPUs (AMD EPYC), summing to 2.2 min.", "BoltzTraP2, band interpolation and Boltzmann transport, 3 runs (16 atoms): from 3 s (10 bands, 44 irreducible k-points) to 4 s (11 bands, 225 irreducible k-points) on 4 vCPUs (Intel Xeon), summing to 11 s.", "Together these used 36 vCPU-minutes."]}}